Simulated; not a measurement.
{"formula": "Ta4Rh5Sb5", "space_group": "I-4", "property": "surface energy and band edges", "of": {"face": "(1 1 0)", "termination": "half a plane of Sb, with Rh at 0.72 Å beneath it as cut"}, "method": {"name": "r²SCAN on a slab, with HSE06 for the band edges that are marked so", "program": "dft", "known_error": "In our tests on ten faces, ionisation energies were on average 0.4 eV off in HSE06 and 0.8 in r²SCAN, and up to 1.1 and 1.7 too low (MgO), and seven faces' affinities 0.3 and 0.4 eV off on average, and up to 0.9 and 1.2; the surface energy is untested."}, "notes": ["The band edges are the crystal's own, and leave out the face's states in the gap.", "The cut leaves half of one plane on each side, and a face that ends in a whole plane can have very different values.", "The cut breaks 9.5 Rh–Sb (2.65 to 2.71 Å), 9.5 Ta–Sb (3.06 to 3.13 Å) and 4.7 Ta–Rh (2.60 Å) bonds per nm², for the two new faces together.", "The slab is bare and stoichiometric. A learned potential (PET-OMat) chose its cut and starting positions, from which r²SCAN relaxed it, with its middle held. A reconstruction may have been missed.", "The values leave out spin–orbit coupling."], "caution": "The crystal's structure or ground state is in some doubt; see the notes after the results.", "values": {"surface_energy_J_per_m2": 1.62, "ionisation_energy_eV": 4.81, "electron_affinity_eV": 3.64, "ionisation_energy_hse06_eV": 4.95, "electron_affinity_hse06_eV": 3.37, "gap_at_face_eV": 0.25, "filled_surface_states_above_valence_top_eV": 0.44, "empty_surface_states_below_conduction_bottom_eV": 0.48, "tensile_surface_stress_averaged_over_directions_N_per_m": 1.8, "outer_atoms_move_out_from_slab_middle_A": {"Sb": -0.17}}, "structure": {"cell": {"a": 9.673, "c": 6.176}, "sites": [["Ta", "8g", 0.0981, 0.1995, 0.2538], ["Rh", "2a", 0, 0, 0], ["Rh", "8g", 0.1082, 0.7142, 0.4778], ["Sb", "2c", 0, 0.5, 0.25], ["Sb", "8g", 0.0898, 0.2154, 0.7573]], "relaxed_in": "r²SCAN", "starting_structure": "a calculated one from the Open Quantum Materials Database", "slab": {"atoms": 84, "thickness_A": 20.5, "surface_cell": {"a": 6.18, "b": 13.68, "gamma": 90.0}}}, "ground_state": {"method": "r²SCAN", "program": "dft", "energy_above_hull_meV_per_atom": 0, "magnetic_order": "none"}, "notes_on_the_results": {"notes": ["The band edges in HSE06 rest on its gap for the crystal, of 1.58 eV. In our tests on eight semiconductors of Ru or Ir, HSE06's gaps were 0.3 eV wider than measured on average, and r²SCAN's were the nearer in six.", "Another cut of this face gives 1.62 J/m², as the mean of its two sides.", "Another cut of this face gives 1.6 J/m², as the mean of its two sides.", "The remaining notes are on the crystal's structure and ground state.", "Without spin–orbit coupling, a narrow gap in r²SCAN of a compound of Sb, Te, Hg or Tl can be too wide as well as too narrow."]}, "run_times": {"this_property": ["The learned potential PET-OMat, first guess at the structure, which DFT may not use (14 atoms): 8 s on 4 vCPUs (AMD EPYC).", "The learned potential PET-OMat, screening and relaxations of candidate slabs, 3 runs (at most 128 atoms): from 43 s (1 face) to 5.6 min (15 faces) on 16 vCPUs, summing to 7.2 min.", "r²SCAN single point, 31 runs: from 19 s (28 atoms, 24 k-points) to 18 min (112 atoms, 32 k-points, cell with vacuum) on 16 vCPUs, summing to 1.8 h.", "r²SCAN single point, 2 runs (14 atoms): 27 s (48 k-points) and 38 s (72 k-points) on 4 vCPUs (Intel Xeon).", "r²SCAN relaxation in a fixed cell, 16 runs (cell with vacuum): from 38 s (70 atoms, 3 k-points, 6 steps) to 21 min (112 atoms, 15 k-points, 5 steps) on 16 vCPUs, summing to 75 min.", "HSE06 single point with band energies (14 atoms, 81 k-points, bands at 5 k-points): 2.7 min on 16 vCPUs (Intel Xeon).", "r²SCAN single point with band energies, 2 runs (14 atoms, bands at 1 k-point): 13 s (45 k-points) and 18 s (81 k-points) on 4 vCPUs (Intel Xeon).", "r²SCAN single point with band energies, 2 runs (84 atoms, cell with vacuum): 8.5 min (15 k-points, bands at 14 k-points) and 9.4 min (12 k-points, bands at 17 k-points) on 16 vCPUs (Intel Xeon).", "HSE06 single point, 6 runs (cell with vacuum): from 4.2 min (56 atoms, 6 k-points) to 31 min (70 atoms, 6 k-points) on 16 vCPUs, summing to 81 min.", "Together these used 78 vCPU-hours.", "These runs were for 6 cuts of its faces together."]}}